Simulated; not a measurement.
{"formula": "C6H24Ba2N2NiO24", "space_group": "P-1", "property": "band gap", "method": {"name": "HSE06, without phonons or spin–orbit coupling", "program": "dft", "known_error": "In our tests on 44 magnetic insulators of 3d metals, HSE06 missed the measured gap, mostly an edge of absorption, by 0.7 eV on average, and was usually too wide."}, "notes": ["The nitrate ion also absorbs light near 4.1 eV, by an excitation within the ion, which a band gap leaves out (in water at 303 nm: Holliman et al., 2017, Sci. Rep. 7, 11105).", "Excitations within a partly filled d shell can absorb light far below this gap.", "Coordinates of k are in the reciprocal axes of the conventional cell.", "The remaining notes are on the crystal's structure and ground state.", "r²SCAN+U+rVV10 can choose the wrong magnetic order, or give one to a crystal that really has none."], "caution": "The crystal's structure or ground state is in some doubt; see the notes after the results.", "values": {"band_gap_eV": 4.91, "gap_type": "direct", "valence_top_at": "zone-boundary point k = (0.5, −0.5, 0)", "conduction_bottom_at": "zone-boundary point k = (0.5, −0.5, 0)", "least_direct_gap_eV": 4.91, "sizes_of_the_largest_moments_within_atomic_spheres_μB": {"Ni": 1.73}}, "structure": {"cell": {"a": 7.049, "b": 9.104, "c": 9.738, "alpha": 111.32, "beta": 103.71, "gamma": 96.35}, "sites": [["Ba", "2i", 0.2818, 0.1768, 0.525], ["Ni", "1a", 0, 0, 0], ["C", "2i", 0.299, 0.9072, 0.2013], ["C", "2i", 0.3153, 0.8242, 0.9201], ["C", "2i", 0.3151, 0.7792, 0.0547], ["O", "2i", 0.0643, 0.5537, 0.1637], ["O", "2i", 0.0909, 0.4321, 0.6653], ["O", "2i", 0.1111, 0.2642, 0.7762], ["O", "2i", 0.1424, 0.9138, 0.5934], ["O", "2i", 0.1734, 0.2229, 0.0475], ["O", "2i", 0.1784, 0.376, 0.3671], ["O", "2i", 0.1854, 0.0052, 0.1943], ["O", "2i", 0.1897, 0.9006, 0.8797], ["O", "2i", 0.3882, 0.6984, 0.5439], ["O", "2i", 0.3957, 0.9089, 0.3276], ["O", "2i", 0.44, 0.7769, 0.8484], ["O", "2i", 0.484, 0.5465, 0.2291], ["N", "2i", 0.0439, 0.382, 0.7602], ["H", "2i", 0.0632, 0.4267, 0.3599], ["H", "2i", 0.1419, 0.2485, 0.956], ["H", "2i", 0.1628, 0.923, 0.6998], ["H", "2i", 0.1787, 0.3279, 0.26], ["H", "2i", 0.2166, 0.831, 0.553], ["H", "2i", 0.1819, 0.6821, 0.0148], ["H", "2i", 0.3139, 0.2113, 0.0671], ["H", "2i", 0.3396, 0.5271, 0.2038], ["H", "2i", 0.3337, 0.5823, 0.4852], ["H", "2i", 0.4059, 0.721, 0.6534], ["H", "2i", 0.4438, 0.7282, 0.0834], ["H", "2i", 0.4818, 0.5587, 0.8001]], "relaxed_in": "r²SCAN+U+rVV10 (U = 2.4 eV on Ni)", "starting_structure": "a measured one from the Crystallography Open Database"}, "ground_state": {"method": "r²SCAN+U+rVV10", "program": "dft", "energy_above_hull_meV_per_atom": 180, "band_gap_eV": 3.57, "magnetic_order": "ferromagnetic", "kind_of_order_is_decided_in_this_method": false}, "notes_on_the_results": {"notes": ["Both edges belong to the majority spin.", "The remaining notes are on the crystal's structure and ground state.", "Its volume ends 6% smaller than in the measured structure from which it began. The calculation leaves out thermal and zero-point expansion.", "The magnetic order is undecided, since the lowest states are too close to rank with confidence. The spins lie 7.0 Å or more apart and hardly couple, so they would be paramagnetic at all but the lowest temperatures."]}, "run_times": {"this_property": ["HSE06 single point with band energies (59 atoms, 12 k-points, bands at 6 k-points, spin-polarised): 70 s on 16 vCPUs (AMD EPYC)."]}}